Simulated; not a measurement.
{"formula": "Ta2NiRh2", "space_group": "Cmc2_1", "property": "relaxed structure and formation energy", "method": {"name": "r²SCAN", "program": "dft", "known_error": "On alloys and other crystals with few anions or none in our tests, it missed measured formation enthalpies by 0.05 eV per atom and volumes by 1.5% on average. Its competing phases and elements may have used any of our builds. Put on one zero, their energies agreed within 0.13 meV per atom in nine of ten, but about one magnetic run in fifty ended in another state."}, "notes": ["A learned potential took the relaxation's first steps, and DFT finished it. No distortion of lower symmetry was looked for, except any that an order of spins or orbitals brings, so the crystal may be unstable against one.", "The values with spin–orbit coupling rest on a further run, with no atom moved. All the others leave it out.", "The hull is built from a list of measured and predicted phases of these elements, in the same method. Most of those were relaxed by a learned potential and then loosely by DFT, which in a few left the potential's cell as it was.", "In our tests the cohesive energies of 22 transition metals missed by 0.4 eV per atom on average, and a compound carries its elements' errors in proportion.", "The states at the Fermi level are averaged over about 0.1 eV.", "A label such as Ta1 counts that element's sites, in the structure's order.", "The formation energy is relative to bcc Ta, ferromagnetic fcc Ni and fcc Rh.", "Our list of phases has no other structure of this formula, so none was compared."], "values": {"formation_energy_eV_per_atom": -0.432, "energy_above_hull_meV_per_atom": 66, "cohesive_energy_eV_per_atom": 6.72, "band_gap_eV": 0.0, "states_at_fermi_level_per_eV_per_atom": 0.44, "unenhanced_sommerfeld_coefficient_mJ_per_K2_per_mol_of_atoms": 1.04, "density_g_per_cm3": 13.88, "volume_Å3_per_atom": 14.99, "magnetic_order": "none", "formation_energy_with_spin_orbit_eV_per_atom": -0.438, "band_gap_with_spin_orbit_eV": 0.0, "states_at_fermi_level_with_spin_orbit_per_eV_per_atom": 0.44, "dimensions_of_bonding": 3, "is_polar": true, "nearest_neighbours_Å": {"Ta–Rh": 2.56, "Ta–Ni": 2.59}, "neighbours": {"Ta1": "6 Rh at 2.57 to 2.90 Å, 3 Ni (2 at 2.59 and 1 at 2.71 Å) and 5 Ta (1 at 3.17, 2 at 3.22 and 2 at 3.29 Å)", "Ta2": "7 Rh at 2.56 to 2.92 Å, 2 Ni at 2.65 Å and 5 Ta (1 at 3.17, 2 at 3.22 and 2 at 3.29 Å)", "Ni": "5 Ta (2 at 2.59, 2 at 2.65 and 1 at 2.71 Å), 2 Ni at 2.64 Å and 3 Rh (1 at 2.70 and 2 at 2.71 Å)", "Rh1": "8 Ta at 2.68 to 2.92 Å, 1 Ni at 2.70 Å and 5 Rh (1 at 2.93 and 4 at 3.28 Å)", "Rh2": "5 Ta at 2.56 to 2.74 Å, 2 Ni at 2.71 Å and 3 Rh (2 at 2.80 and 1 at 2.93 Å)"}, "lowest_mixture_of_other_formulas": [{"formula": "TaRh2", "space_group": "I4_1/amd", "share_of_atoms": 0.52, "formation_energy_eV_per_atom": -0.633, "structure_is_from": "our own calculations"}, {"formula": "TaNi3", "space_group": "I4/mmm", "share_of_atoms": 0.267, "formation_energy_eV_per_atom": -0.341, "structure_is_from": "the Materials Project"}, {"formula": "Ta3Rh", "space_group": "Pm-3n", "share_of_atoms": 0.213, "formation_energy_eV_per_atom": -0.364, "structure_is_by_analogy": true}], "energy_above_that_mixture_meV_per_atom": 66}, "structure": {"cell": {"a": 4.598, "b": 14.129, "c": 4.615}, "sites": [["Ta", "4a", 0, 0.1375, 0], ["Ta", "4a", 0, 0.3619, 0.0103], ["Ni", "4a", 0, 0.0456, 0.4845], ["Rh", "4a", 0, 0.2369, 0.5062], ["Rh", "4a", 0, 0.4439, 0.5162]], "relaxed_in": "r²SCAN", "before_relaxation": {"source": "a calculated one from the Alexandria database", "space_group": "Cmc2_1", "cell": {"a": 4.641, "b": 14.223, "c": 4.661}, "sites": [["Ta", "4a", 0, 0.1379, 0], ["Ta", "4a", 0, 0.3617, 0.0075], ["Ni", "4a", 0, 0.0461, 0.4893], ["Rh", "4a", 0, 0.2369, 0.5044], ["Rh", "4a", 0, 0.4438, 0.5113]]}}, "notes_on_the_results": {"notes": ["No lower state came from starting with parallel or opposed spins."]}, "run_times": {"relaxation_and_ground_state": ["The learned potential PET-OMat, first guess at the structure, which DFT may not use (10 atoms): 9 s on 4 vCPUs (Intel Xeon).", "r²SCAN single point, 7 runs (10 atoms): from 14 s (240 k-points, light settings) to 42 s (216 k-points, spin-polarised, light settings) on 4 vCPUs, summing to 2.8 min.", "r²SCAN single point, 5 runs (spin-polarised, light settings): from 11 s (10 atoms, 216 k-points) to 46 s (20 atoms, 144 k-points) on 16 vCPUs (AMD EPYC), summing to 2.4 min.", "r²SCAN relaxation, 2 runs (10 atoms): 20 s (576 k-points, 3 steps) and 22 s (280 k-points, 8 steps) on 16 vCPUs (AMD EPYC).", "r²SCAN single point with band energies (10 atoms, 288 k-points, bands at 262 k-points): 20 s on 16 vCPUs (AMD EPYC).", "r²SCAN single point with density of states (10 atoms, 189 k-points, 1,512-point k-mesh for the density of states): 20 s on 16 vCPUs (AMD EPYC).", "r²SCAN+SOC single point with density of states (10 atoms, 189 k-points, 1,512-point k-mesh for the density of states): 53 s on 16 vCPUs (AMD EPYC).", "Together these used 87 vCPU-minutes."]}}